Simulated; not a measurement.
{"series": "Two layers of MoS₂, parallel", "what_changes": "the biaxial strain", "about": "These values are gathered from the members' own records, and the series may have further members that aren't given here. A pair of members is compared in the methods that have both. The methods disagree on it if two put it in opposite orders, each by more than any stated margin, and it's otherwise too close to tell if one is within that margin. Signs are counted likewise. A percentage is null where the mean size is within the margin. Agreement between methods doesn't show that they're right.", "quantities": [{"quantity": "the size of the change in the potential's step between the two hollow stackings, in mV", "methods_and_checks": ["Plane-wave PAW DFT in VASP, for free-standing layers with static nuclei, each in its method's own structure. Any values in HSE06 or the RPA are instead single points on the r²SCAN+rVV10 structures. Each layer's type of structure is assumed, and it may never have been made in that form. r²SCAN+rVV10's steps are 10% off measured ones in bilayers and 20% in thicker stacks, for BN and dichalcogenides. It puts MoS₂'s above those of WS₂, MoSe₂ and WSe₂, where the one study of all four puts it lowest. Barriers, binding energies and gaps weren't checked against measurements, and the one wall's width that was is 51% too large. "], "members": [{"member": "−4% strain", "r²SCAN+rVV10": 82.8, "LDA": 125.6, "HSE06-D3(BJ)": 75.4}, {"member": "−2% strain", "r²SCAN+rVV10": 96.4, "LDA": 148.4, "HSE06-D3(BJ)": 88.3}, {"member": "−1% strain", "r²SCAN+rVV10": 102.4, "LDA": 159.1, "HSE06-D3(BJ)": 94.0}, {"member": "0% strain", "r²SCAN+rVV10": 108.0, "LDA": 168.2, "HSE06-D3(BJ)": 99.4}, {"member": "+1% strain", "r²SCAN+rVV10": 114.7, "LDA": 178.3, "HSE06-D3(BJ)": 105.1}, {"member": "+2% strain", "r²SCAN+rVV10": 120.5, "LDA": 187.3, "HSE06-D3(BJ)": 111.0}, {"member": "+4% strain", "r²SCAN+rVV10": 132.2, "LDA": 203.0, "HSE06-D3(BJ)": 121.8}], "agreement": {"all methods": {"on_each_member's_sign": {"agree": 7, "disagree": 0}, "on_each_pair's_order": {"agree": 21, "disagree": 0}}, "LDA against r²SCAN+rVV10": {"on_each_member's_sign": {"agree": 7, "disagree": 0}, "on_each_pair's_order": {"agree": 21, "disagree": 0}, "mean_difference": 59.0, "mean_absolute_difference_as_percent_of_the_mean_size": 54.5, "mean_absolute_difference_in_changes_between_members_as_percent_of_their_mean_size": 57.7}, "HSE06-D3(BJ) against r²SCAN+rVV10": {"on_each_member's_sign": {"agree": 7, "disagree": 0}, "on_each_pair's_order": {"agree": 21, "disagree": 0}, "mean_difference": -8.86, "mean_absolute_difference_as_percent_of_the_mean_size": 8.2, "mean_absolute_difference_in_changes_between_members_as_percent_of_their_mean_size": 6.3}}}, {"quantity": "the barrier to sliding out of the lower hollow, in meV per cell"}, {"quantity": "the binding energy, in meV/Å²"}, {"quantity": "the spacing in the lower hollow, in Å", "methods_and_checks": ["Plane-wave PAW DFT in VASP, for free-standing layers with static nuclei, each in its method's own structure. Any values in HSE06 or the RPA are instead single points on the r²SCAN+rVV10 structures. Each layer's type of structure is assumed, and it may never have been made in that form. r²SCAN+rVV10's steps are 10% off measured ones in bilayers and 20% in thicker stacks, for BN and dichalcogenides. It puts MoS₂'s above those of WS₂, MoSe₂ and WSe₂, where the one study of all four puts it lowest. Barriers, binding energies and gaps weren't checked against measurements, and the one wall's width that was is 51% too large. "], "members": [{"member": "−4% strain", "r²SCAN+rVV10": 3.173, "LDA": 2.975}, {"member": "−2% strain", "r²SCAN+rVV10": 3.138, "LDA": 2.931}, {"member": "−1% strain", "r²SCAN+rVV10": 3.125, "LDA": 2.91}, {"member": "0% strain", "r²SCAN+rVV10": 3.111, "LDA": 2.889}, {"member": "+1% strain", "r²SCAN+rVV10": 3.095, "LDA": 2.87}, {"member": "+2% strain", "r²SCAN+rVV10": 3.079, "LDA": 2.851}, {"member": "+4% strain", "r²SCAN+rVV10": 3.047, "LDA": 2.815}], "agreement": {"margin": 0.005, "all methods": {"on_each_member's_sign": {"agree": 7, "disagree": 0}, "on_each_pair's_order": {"agree": 21, "disagree": 0}}, "LDA against r²SCAN+rVV10": {"on_each_member's_sign": {"agree": 7, "disagree": 0}, "on_each_pair's_order": {"agree": 21, "disagree": 0}, "mean_difference": -0.218, "mean_absolute_difference_as_percent_of_the_mean_size": 7.0, "mean_absolute_difference_in_changes_between_members_as_percent_of_their_mean_size": 29.3}}}, {"quantity": "the gap in the hollow that is lower in r²SCAN+rVV10, in eV", "methods_and_checks": ["Plane-wave PAW DFT in VASP, for free-standing layers with static nuclei, each in its method's own structure. Any values in HSE06 or the RPA are instead single points on the r²SCAN+rVV10 structures. Each layer's type of structure is assumed, and it may never have been made in that form. r²SCAN+rVV10's steps are 10% off measured ones in bilayers and 20% in thicker stacks, for BN and dichalcogenides. It puts MoS₂'s above those of WS₂, MoSe₂ and WSe₂, where the one study of all four puts it lowest. Barriers, binding energies and gaps weren't checked against measurements, and the one wall's width that was is 51% too large. "], "members": [{"member": "−4% strain", "r²SCAN+rVV10": 1.675, "LDA": 1.407, "HSE06": 2.107}, {"member": "−2% strain", "r²SCAN+rVV10": 1.586, "LDA": 1.307, "HSE06": 2.087}, {"member": "−1% strain", "r²SCAN+rVV10": 1.516, "LDA": 1.234, "HSE06": 1.985}, {"member": "0% strain", "r²SCAN+rVV10": 1.3, "LDA": 1.166, "HSE06": 1.715}, {"member": "+1% strain", "r²SCAN+rVV10": 1.063, "LDA": 1.018, "HSE06": 1.461}, {"member": "+2% strain", "r²SCAN+rVV10": 0.843, "LDA": 0.783, "HSE06": 1.223}, {"member": "+4% strain", "r²SCAN+rVV10": 0.45, "LDA": 0.363, "HSE06": 0.798}], "agreement": {"margin": 0.02, "all methods": {"on_each_member's_sign": {"agree": 7, "disagree": 0}, "on_each_pair's_order": {"agree": 20, "disagree": 0}}, "LDA against r²SCAN+rVV10": {"on_each_member's_sign": {"agree": 7, "disagree": 0}, "on_each_pair's_order": {"agree": 21, "disagree": 0}, "mean_difference": -0.165, "mean_absolute_difference_as_percent_of_the_mean_size": 13.7, "mean_absolute_difference_in_changes_between_members_as_percent_of_their_mean_size": 23.7}, "HSE06 against r²SCAN+rVV10": {"on_each_member's_sign": {"agree": 7, "disagree": 0}, "on_each_pair's_order": {"agree": 20, "disagree": 0}, "mean_difference": 0.42, "mean_absolute_difference_as_percent_of_the_mean_size": 34.9, "mean_absolute_difference_in_changes_between_members_as_percent_of_their_mean_size": 12.0}}}, {"quantity": "a lone shear wall's width in the continuum model, in nm", "methods_and_checks": ["Plane-wave PAW DFT in VASP, for free-standing layers with static nuclei, each in its method's own structure. Any values in HSE06 or the RPA are instead single points on the r²SCAN+rVV10 structures. Each layer's type of structure is assumed, and it may never have been made in that form. r²SCAN+rVV10's steps are 10% off measured ones in bilayers and 20% in thicker stacks, for BN and dichalcogenides. It puts MoS₂'s above those of WS₂, MoSe₂ and WSe₂, where the one study of all four puts it lowest. Barriers, binding energies and gaps weren't checked against measurements, and the one wall's width that was is 51% too large. "], "members": [{"member": "−4% strain", "r²SCAN+rVV10": 4.85, "LDA": 4.22}, {"member": "−2% strain", "r²SCAN+rVV10": 4.48, "LDA": 3.84}, {"member": "−1% strain", "r²SCAN+rVV10": 4.29, "LDA": 3.67}, {"member": "0% strain", "r²SCAN+rVV10": 4.13, "LDA": 3.51}, {"member": "+1% strain", "r²SCAN+rVV10": 3.97, "LDA": 3.37}, {"member": "+2% strain", "r²SCAN+rVV10": 3.83, "LDA": 3.24}, {"member": "+4% strain", "r²SCAN+rVV10": 3.56, "LDA": 3.01}], "agreement": {"margin": 0.05, "all methods": {"on_each_member's_sign": {"agree": 7, "disagree": 0}, "on_each_pair's_order": {"agree": 21, "disagree": 0}}, "LDA against r²SCAN+rVV10": {"on_each_member's_sign": {"agree": 7, "disagree": 0}, "on_each_pair's_order": {"agree": 21, "disagree": 0}, "mean_difference": -0.607, "mean_absolute_difference_as_percent_of_the_mean_size": 14.6, "mean_absolute_difference_in_changes_between_members_as_percent_of_their_mean_size": 6.7}}}]}